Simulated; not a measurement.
{"material": "amorphous Sc₀.₅Zr₀.₅O₁.₅N₀.₁₇ on GaN", "family": "amorphous insulators on GaN and silicon carbide", "design": {"channel": "GaN", "host": "Sc", "guest": "Zr", "share": 0.5, "nitrogen": 0.1}, "what": "one periodic stack of amorphous Sc₀.₅Zr₀.₅O₁.₅N₀.₁₇ and GaN(0001), with two interfaces", "formula": "Ga120Sc20Zr20H18N128O67", "method": "Quenched from the melt with the learned potential PET-MAD, and partly relaxed in r²SCAN with the channel's inner planes held. The barriers use this stack's line-up, HSE06 edges for the channel, and dielectric-dependent PBE0 edges for the vibrating glass. The channel is two mirrored halves, whose backs are capped with hydrogen and face each other across a gap.", "check_against_measurements": {"summary": "Barriers for holes were compared with 18 photoemission values from three groups, mostly of simple oxides on GaN. A change of insulator within one group's values was 0.63 eV off, against 1.03 eV for predicting no change, but among the metal oxides alone it was hardly better than predicting no change. Barriers for electrons failed the same check (1.6 eV off, no better than no change), and oxynitrides, the interface's own dipole and the other properties are unchecked.", "properties": {"barrier for holes": {"bar": "missed, with an error in a change of 0.63 eV, where 0.5 was allowed and predicting no change gives 1.03", "least_change_taken_as_resolved": "0.65 eV"}}, "failed": {"barrier for electrons": "an error in a change of 1.63 eV, against a bar of 0.50 and 1.60 for predicting no change"}}, "known_limit": "Against 12 measured cases on GaN and SiC, ten of this method's conduction edges were within about 0.8 eV, as often high as low. MgO's was about 3 eV too low, and that of an oxide of Al and Ti 1.5 eV too high. So a change in the barrier for electrons between insulators was no better than predicting none.", "caveats": ["By our own rule, a cell is partly crystallised if its cations' strongest Bragg peak is over half a perfect crystal's. Glassy ones have 0.15 to 0.4 of it, and some lie between.", "The hybrid's gaps of these glasses can miss those of real films by about 2 eV either way. Silica's is 9.9 eV against a measured 8.9 (Afanas'ev and Stesmans, 2000), and MgO's barriers on GaN are 2.3 eV for holes and 0.1 for electrons, against a measured 1.2 and 2.8 (Supardan and colleagues, 2019)."], "against_photoemission": "This very pair wasn't compared. In the check's ZrO₂ on GaN, the insulator's conduction edge over the channel's valence edge is 0.32 eV below one group's measured value, and the barrier for holes is 0.75 eV above one group's measured value. Nitrogen moves the valence edge, and this design may miss by another amount.", "quench_ps": 13.8, "partly_crystallised": false, "strongest_bragg_peak_of_the_cations": 0.5, "barriers_ev": {"electrons": 1.037, "holes": 0.615}, "r2scan_gap_at_one_k_point_ev": 2.266, "largest_force_left_ev_angstrom": 0.134, "structure_from_learned_potential": {"lattice_angstrom": [[9.567, 5.524, 0.0], [-9.567, 5.524, 0.0], [0.0, 0.0, 44.299]], "sites_fractional": [["Ga", 0.9978, 0.5043, 0.6305], ["Ga", 0.1639, 0.8362, 0.6344], ["Ga", 0.998, 0.0039, 0.6341], ["Ga", 0.1644, 0.3353, 0.6339], ["Ga", 0.3287, 0.6669, 0.6326], ["Ga", 0.3263, 0.1652, 0.6326], ["Ga", 0.4966, 0.5056, 0.6343], ["Ga", 0.663, 0.8355, 0.6325], ["Ga", 0.4948, 0.0068, 0.6343], ["Ga", 0.6659, 0.3379, 0.6323], ["Ga", 0.8292, 0.6734, 0.6331], ["Ga", 0.8282, 0.1673, 0.6321], ["N", 0.1649, 0.6699, 0.6185], ["N", 0.3284, 0.0024, 0.6179], ["N", 0.1626, 0.1699, 0.6189], ["N", 0.3297, 0.5002, 0.6189], ["N", 0.4968, 0.8368, 0.6193], ["N", 0.4955, 0.3363, 0.6199], ["N", 0.6617, 0.6688, 0.6188], ["N", 0.8299, 0.0009, 0.6187], ["N", 0.6637, 0.1703, 0.6187], ["N", 0.8311, 0.5064, 0.6182], ["N", 0.9964, 0.8372, 0.6194], ["N", 0.9978, 0.3349, 0.6189], ["Ga", 0.1672, 0.668, 0.5745], ["Ga", 0.3328, 0.0001, 0.5747], ["Ga", 0.1661, 0.167, 0.5748], ["Ga", 0.333, 0.4997, 0.5749], ["Ga", 0.4997, 0.8341, 0.5751], ["Ga", 0.499, 0.3336, 0.5752], ["Ga", 0.6659, 0.6667, 0.5746], ["Ga", 0.8332, 0.9998, 0.5747], ["Ga", 0.6658, 0.1666, 0.5747], ["Ga", 0.8328, 0.5011, 0.5743], ["Ga", 1.0, 0.8341, 0.5752], ["Ga", 0.0002, 0.3332, 0.5746], ["N", 0.0, 0.5, 0.5603], ["N", 0.1667, 0.8333, 0.5603], ["N", 0.0, 0.0, 0.5603], ["N", 0.1667, 0.3333, 0.5603], ["N", 0.3333, 0.6667, 0.5603], ["N", 0.3333, 0.1667, 0.5603], ["N", 0.5, 0.5, 0.5603], ["N", 0.6667, 0.8333, 0.5603], ["N", 0.5, 0.0, 0.5603], ["N", 0.6667, 0.3333, 0.5603], ["N", 0.8333, 0.6667, 0.5603], ["N", 0.8333, 0.1667, 0.5603], ["Ga", 0.0, 0.5, 0.5161], ["Ga", 0.1667, 0.8333, 0.5161], ["Ga", 0.0, 0.0, 0.5161], ["Ga", 0.1667, 0.3333, 0.5161], ["Ga", 0.3333, 0.6667, 0.5161], ["Ga", 0.3333, 0.1667, 0.5161], ["Ga", 0.5, 0.5, 0.5161], ["Ga", 0.6667, 0.8333, 0.5161], ["Ga", 0.5, 0.0, 0.5161], ["Ga", 0.6667, 0.3333, 0.5161], ["Ga", 0.8333, 0.6667, 0.5161], ["Ga", 0.8333, 0.1667, 0.5161], ["N", 0.1667, 0.6667, 0.5017], ["N", 0.3333, 1.0, 0.5017], ["N", 0.1667, 0.1667, 0.5017], ["N", 0.3333, 0.5, 0.5017], ["N", 0.5, 0.8333, 0.5017], ["N", 0.5, 0.3333, 0.5017], ["N", 0.6667, 0.6667, 0.5017], ["N", 0.8333, 1.0, 0.5017], ["N", 0.6667, 0.1667, 0.5017], ["N", 0.8333, 0.5, 0.5017], ["N", 0.0, 0.8333, 0.5017], ["N", 1.0, 0.3333, 0.5017], ["Ga", 0.1667, 0.6667, 0.4575], ["Ga", 0.3333, 1.0, 0.4575], ["Ga", 0.1667, 0.1667, 0.4575], ["Ga", 0.3333, 0.5, 0.4575], ["Ga", 0.5, 0.8333, 0.4575], ["Ga", 0.5, 0.3333, 0.4575], ["Ga", 0.6667, 0.6667, 0.4575], ["Ga", 0.8333, 1.0, 0.4575], ["Ga", 0.6667, 0.1667, 0.4575], ["Ga", 0.8333, 0.5, 0.4575], ["Ga", 0.0, 0.8333, 0.4575], ["Ga", 1.0, 0.3333, 0.4575], ["N", 0.0, 0.5, 0.443], ["N", 0.1667, 0.8333, 0.443], ["N", 0.0, 0.0, 0.443], ["N", 0.1667, 0.3333, 0.443], ["N", 0.3333, 0.6667, 0.443], ["N", 0.3333, 0.1667, 0.443], ["N", 0.5, 0.5, 0.443], ["N", 0.6667, 0.8333, 0.443], ["N", 0.5, 0.0, 0.443], ["N", 0.6667, 0.3333, 0.443], ["N", 0.8333, 0.6667, 0.443], ["N", 0.8333, 0.1667, 0.443], ["Ga", 0.0, 0.5, 0.3989], ["Ga", 0.1667, 0.8333, 0.3989], ["Ga", 0.0, 0.0, 0.3989], ["Ga", 0.1667, 0.3333, 0.3989], ["Ga", 0.3333, 0.6667, 0.3989], ["Ga", 0.3333, 0.1667, 0.3989], ["Ga", 0.5, 0.5, 0.3989], ["Ga", 0.6667, 0.8333, 0.3989], ["Ga", 0.5, 0.0, 0.3989], ["Ga", 0.6667, 0.3333, 0.3989], ["Ga", 0.8333, 0.6667, 0.3989], ["Ga", 0.8333, 0.1667, 0.3989], ["N", 0.1667, 0.6667, 0.3844], ["N", 0.3333, 1.0, 0.3844], ["N", 0.1667, 0.1667, 0.3844], ["N", 0.3333, 0.5, 0.3844], ["N", 0.5, 0.8333, 0.3844], ["N", 0.5, 0.3333, 0.3844], ["N", 0.6667, 0.6667, 0.3844], ["N", 0.8333, 1.0, 0.3844], ["N", 0.6667, 0.1667, 0.3844], ["N", 0.8333, 0.5, 0.3844], ["N", 0.0, 0.8333, 0.3844], ["N", 1.0, 0.3333, 0.3844], ["H", 0.3333, 1.0, 0.3614], ["H", 0.1667, 0.1667, 0.3614], ["H", 0.3333, 0.5, 0.3614], ["H", 0.5, 0.8333, 0.3614], ["H", 0.6667, 0.6667, 0.3614], ["H", 0.6667, 0.1667, 0.3614], ["H", 0.8333, 0.5, 0.3614], ["H", 0.0, 0.8333, 0.3614], ["H", 1.0, 0.3333, 0.3614], ["Ga", 0.01, 0.5089, 0.9978], ["Ga", 0.1735, 0.8375, 0.0002], ["Ga", 0.0047, 0.0035, 0.9988], ["Ga", 0.1746, 0.3389, 0.9975], ["Ga", 0.3399, 0.671, 0.9996], ["Ga", 0.3361, 0.1664, 0.0021], ["Ga", 0.5031, 0.4977, 0.9991], ["Ga", 0.6688, 0.8347, 0.0003], ["Ga", 0.504, 0.0029, 0.0032], ["Ga", 0.676, 0.3361, 0.0001], ["Ga", 0.8437, 0.6748, 0.9994], ["Ga", 0.8349, 0.1656, 0.9989], ["N", 0.1728, 0.6704, 0.0142], ["N", 0.3365, 0.0016, 0.0159], ["N", 0.1695, 0.1711, 0.0136], ["N", 0.3395, 0.5024, 0.0137], ["N", 0.5042, 0.8349, 0.0152], ["N", 0.5063, 0.3336, 0.0142], ["N", 0.67, 0.6665, 0.0131], ["N", 0.8368, 0.0018, 0.0141], ["N", 0.673, 0.1705, 0.0151], ["N", 0.8421, 0.5061, 0.0138], ["N", 0.0074, 0.8391, 0.0144], ["N", 0.0049, 0.3364, 0.0116], ["Ga", 0.1671, 0.6668, 0.0583], ["Ga", 0.333, 0.9997, 0.0595], ["Ga", 0.1663, 0.1674, 0.0582], ["Ga", 0.3342, 0.5, 0.0581], ["Ga", 0.5004, 0.8328, 0.059], ["Ga", 0.5013, 0.3338, 0.0586], ["Ga", 0.667, 0.6664, 0.058], ["Ga", 0.8339, 0.0005, 0.0583], ["Ga", 0.6681, 0.1677, 0.059], ["Ga", 0.8352, 0.5013, 0.0581], ["Ga", 0.001, 0.8343, 0.0584], ["Ga", 0.0009, 0.3341, 0.0573], ["N", 0.0, 0.5, 0.0731], ["N", 0.1667, 0.8333, 0.0731], ["N", 0.0, 0.0, 0.0731], ["N", 0.1667, 0.3333, 0.0731], ["N", 0.3333, 0.6667, 0.0731], ["N", 0.3333, 0.1667, 0.0731], ["N", 0.5, 0.5, 0.0731], ["N", 0.6667, 0.8333, 0.0731], ["N", 0.5, 0.0, 0.0731], ["N", 0.6667, 0.3333, 0.0731], ["N", 0.8333, 0.6667, 0.0731], ["N", 0.8333, 0.1667, 0.0731], ["Ga", 0.0, 0.5, 0.1173], ["Ga", 0.1667, 0.8333, 0.1173], ["Ga", 0.0, 0.0, 0.1173], ["Ga", 0.1667, 0.3333, 0.1173], ["Ga", 0.3333, 0.6667, 0.1173], ["Ga", 0.3333, 0.1667, 0.1173], ["Ga", 0.5, 0.5, 0.1173], ["Ga", 0.6667, 0.8333, 0.1173], ["Ga", 0.5, 0.0, 0.1173], ["Ga", 0.6667, 0.3333, 0.1173], ["Ga", 0.8333, 0.6667, 0.1173], ["Ga", 0.8333, 0.1667, 0.1173], ["N", 0.1667, 0.6667, 0.1317], ["N", 0.3333, 1.0, 0.1317], ["N", 0.1667, 0.1667, 0.1317], ["N", 0.3333, 0.5, 0.1317], ["N", 0.5, 0.8333, 0.1317], ["N", 0.5, 0.3333, 0.1317], ["N", 0.6667, 0.6667, 0.1317], ["N", 0.8333, 1.0, 0.1317], ["N", 0.6667, 0.1667, 0.1317], ["N", 0.8333, 0.5, 0.1317], ["N", 0.0, 0.8333, 0.1317], ["N", 1.0, 0.3333, 0.1317], ["Ga", 0.1667, 0.6667, 0.1759], ["Ga", 0.3333, 1.0, 0.1759], ["Ga", 0.1667, 0.1667, 0.1759], ["Ga", 0.3333, 0.5, 0.1759], ["Ga", 0.5, 0.8333, 0.1759], ["Ga", 0.5, 0.3333, 0.1759], ["Ga", 0.6667, 0.6667, 0.1759], ["Ga", 0.8333, 1.0, 0.1759], ["Ga", 0.6667, 0.1667, 0.1759], ["Ga", 0.8333, 0.5, 0.1759], ["Ga", 0.0, 0.8333, 0.1759], ["Ga", 1.0, 0.3333, 0.1759], ["N", 0.0, 0.5, 0.1903], ["N", 0.1667, 0.8333, 0.1903], ["N", 0.0, 0.0, 0.1903], ["N", 0.1667, 0.3333, 0.1903], ["N", 0.3333, 0.6667, 0.1903], ["N", 0.3333, 0.1667, 0.1903], ["N", 0.5, 0.5, 0.1903], ["N", 0.6667, 0.8333, 0.1903], ["N", 0.5, 0.0, 0.1903], ["N", 0.6667, 0.3333, 0.1903], ["N", 0.8333, 0.6667, 0.1903], ["N", 0.8333, 0.1667, 0.1903], ["Ga", 0.0, 0.5, 0.2345], ["Ga", 0.1667, 0.8333, 0.2345], ["Ga", 0.0, 0.0, 0.2345], ["Ga", 0.1667, 0.3333, 0.2345], ["Ga", 0.3333, 0.6667, 0.2345], ["Ga", 0.3333, 0.1667, 0.2345], ["Ga", 0.5, 0.5, 0.2345], ["Ga", 0.6667, 0.8333, 0.2345], ["Ga", 0.5, 0.0, 0.2345], ["Ga", 0.6667, 0.3333, 0.2345], ["Ga", 0.8333, 0.6667, 0.2345], ["Ga", 0.8333, 0.1667, 0.2345], ["N", 0.1667, 0.6667, 0.249], ["N", 0.3333, 1.0, 0.249], ["N", 0.1667, 0.1667, 0.249], ["N", 0.3333, 0.5, 0.249], ["N", 0.5, 0.8333, 0.249], ["N", 0.5, 0.3333, 0.249], ["N", 0.6667, 0.6667, 0.249], ["N", 0.8333, 1.0, 0.249], ["N", 0.6667, 0.1667, 0.249], ["N", 0.8333, 0.5, 0.249], ["N", 0.0, 0.8333, 0.249], ["N", 1.0, 0.3333, 0.249], ["H", 0.3333, 1.0, 0.272], ["H", 0.1667, 0.1667, 0.272], ["H", 0.3333, 0.5, 0.272], ["H", 0.5, 0.8333, 0.272], ["H", 0.6667, 0.6667, 0.272], ["H", 0.6667, 0.1667, 0.272], ["H", 0.8333, 0.5, 0.272], ["H", 0.0, 0.8333, 0.272], ["H", 1.0, 0.3333, 0.272], ["O", 0.3344, 0.8221, 0.7272], ["O", 0.1466, 0.8185, 0.7789], ["Sc", 0.8017, 0.5004, 0.7659], ["O", 0.4608, 0.2185, 0.9062], ["Zr", 0.834, 0.8598, 0.933], ["O", 0.6656, 0.5023, 0.7256], ["N", 0.649, 0.8389, 0.7862], ["Sc", 0.1477, 0.6585, 0.7518], ["O", 0.9776, 0.4908, 0.6726], ["O", 0.8245, 0.8579, 0.7306], ["Zr", 0.7009, 0.5184, 0.937], ["O", 0.9698, 0.1709, 0.7281], ["O", 0.2688, 0.1233, 0.8419], ["O", 0.8354, 0.1662, 0.6741], ["Zr", 0.1169, 0.1722, 0.8086], ["O", 0.6948, 0.09, 0.8451], ["O", 0.7775, 0.2863, 0.8935], ["N", 0.9875, 0.506, 0.783], ["O", 0.3857, 0.6906, 0.8934], ["Sc", 0.4519, 0.31, 0.7601], ["Sc", 0.8311, 0.0017, 0.6989], ["O", 0.0413, 0.3641, 0.9071], ["N", 0.5021, 0.9872, 0.9021], ["O", 0.7125, 0.3574, 0.958], ["Zr", 0.6464, 0.6788, 0.8098], ["O", 0.1736, 0.159, 0.9022], ["Sc", 0.022, 0.674, 0.8158], ["O", 0.67, 0.8443, 0.958], ["O", 0.466, 0.9951, 0.7803], ["Zr", 0.981, 0.336, 0.6983], ["O", 0.8869, 0.5613, 0.8474], ["Zr", 0.4814, 0.8256, 0.7645], ["O", 0.0981, 0.8679, 0.8356], ["O", 0.323, 0.4374, 0.8989], ["Sc", 0.6237, 0.1329, 0.8077], ["O", 0.0302, 0.5235, 0.9547], ["Sc", 0.6416, 0.9887, 0.9349], ["O", 0.948, 0.8239, 0.8974], ["O", 0.3405, 0.3399, 0.7242], ["Zr", 0.2422, 0.5335, 0.8188], ["N", 0.4761, 0.0001, 0.676], ["O", 0.4437, 0.6259, 0.8314], ["O", 0.3121, 0.175, 0.7888], ["Sc", 0.9603, 0.4678, 0.8749], ["O", 0.9862, 0.9931, 0.9575], ["Sc", 0.7921, 0.6487, 0.8714], ["O", 0.4917, 0.6803, 0.7265], ["O", 0.8217, 0.664, 0.7899], ["Zr", 0.4472, 0.3371, 0.8316], ["O", 0.5638, 0.2432, 0.8346], ["Zr", 0.0473, 0.7281, 0.9263], ["Zr", 0.8414, 0.5283, 0.6978], ["Sc", 0.3181, 0.8126, 0.8742], ["O", 0.5828, 0.498, 0.8558], ["O", 0.7581, 0.1587, 0.7718], ["O", 0.3398, 0.6549, 0.6742], ["Zr", 0.481, 0.8407, 0.6946], ["O", 0.6648, 0.6444, 0.9074], ["O", 0.1616, 0.8398, 0.6746], ["Sc", 0.158, 0.1607, 0.7046], ["O", 0.1284, 0.6311, 0.8997], ["O", 0.2124, 0.3616, 0.9552], ["Zr", 0.9791, 0.329, 0.7686], ["O", 0.5147, 0.4584, 0.7937], ["O", 0.8094, 0.1587, 0.9565], ["O", 0.1951, 0.6777, 0.8357], ["O", 0.9609, 0.6547, 0.7332], ["N", 0.8358, 0.3532, 0.7261], ["Sc", 0.0031, 0.8546, 0.7523], ["Sc", 0.8689, 0.3374, 0.9359], ["O", 0.0686, 0.403, 0.8479], ["Zr", 0.1297, 0.2936, 0.8771], ["O", 0.9979, 0.0323, 0.6753], ["O", 0.3408, 0.6679, 0.9584], ["O", 0.1526, 0.0027, 0.7264], ["O", 0.9365, 0.1627, 0.7991], ["O", 0.162, 0.3424, 0.6772], ["Sc", 0.7924, 0.9855, 0.8585], ["O", 0.5051, 0.4589, 0.9563], ["Sc", 0.5123, 0.6288, 0.8762], ["O", 0.4949, 0.5113, 0.6771], ["Sc", 0.298, 0.9758, 0.7013], ["N", 0.7266, 0.7786, 0.8493], ["O", 0.4051, 0.9665, 0.8406], ["Sc", 0.6641, 0.6787, 0.7076], ["N", 0.8556, 0.6906, 0.9559], ["Zr", 0.3697, 0.0208, 0.9319], ["O", 0.3257, 0.1516, 0.96], ["O", 0.8078, 0.6687, 0.6754], ["Sc", 0.3235, 0.5068, 0.7063], ["Sc", 0.8278, 0.0006, 0.7689], ["O", 0.0078, 0.9934, 0.782], ["O", 0.6324, 0.2994, 0.7724], ["Zr", 0.1269, 0.9868, 0.8745], ["Zr", 0.2348, 0.548, 0.926], ["O", 0.6641, 0.8363, 0.6759], ["O", 0.779, 0.9718, 0.9032], ["N", 0.2166, 0.9015, 0.8995], ["O", 0.3143, 0.1677, 0.6752], ["Zr", 0.2829, 0.9807, 0.8103], ["O", 0.3042, 0.6621, 0.779], ["O", 0.6701, 0.3632, 0.6738], ["O", 0.1899, 0.8474, 0.9581], ["O", 0.1344, 0.475, 0.7294], ["Zr", 0.6482, 0.1769, 0.7364], ["Zr", 0.587, 0.1601, 0.8766], ["O", 0.4734, 0.1869, 0.7253], ["O", 0.0122, 0.101, 0.8527], ["O", 0.169, 0.3635, 0.7862], ["O", 0.5025, 0.0065, 0.9618], ["Zr", 0.3332, 0.2992, 0.9321], ["Sc", 0.4924, 0.3337, 0.6939], ["O", 0.2635, 0.3496, 0.8385], ["O", 0.6377, 0.9773, 0.7283], ["O", 0.8555, 0.5445, 0.9067]]}, "structure_after_r2scan": {"lattice_angstrom": [[9.567, 5.524, 0.0], [-9.567, 5.524, 0.0], [0.0, 0.0, 44.299]], "sites_fractional": [["Ga", 0.9994, 0.5028, 0.6306], ["Ga", 0.1653, 0.8342, 0.6347], ["Ga", 0.9998, 0.0021, 0.634], ["Ga", 0.1665, 0.3337, 0.6339], ["Ga", 0.3298, 0.6645, 0.633], ["Ga", 0.3277, 0.1635, 0.6329], ["Ga", 0.498, 0.5037, 0.6345], ["Ga", 0.6645, 0.8334, 0.6327], ["Ga", 0.4961, 0.0047, 0.6353], ["Ga", 0.6672, 0.3357, 0.6327], ["Ga", 0.8306, 0.6712, 0.6333], ["Ga", 0.8291, 0.1652, 0.6326], ["N", 0.1665, 0.6684, 0.6186], ["N", 0.3304, 0.0008, 0.6184], ["N", 0.1644, 0.1682, 0.6189], ["N", 0.3313, 0.4986, 0.619], ["N", 0.4979, 0.8348, 0.6196], ["N", 0.497, 0.3346, 0.6201], ["N", 0.6629, 0.6669, 0.6189], ["N", 0.8313, 0.9994, 0.6189], ["N", 0.6649, 0.1685, 0.619], ["N", 0.8322, 0.5044, 0.6184], ["N", 0.998, 0.8353, 0.6194], ["N", 0.9991, 0.3331, 0.6191], ["Ga", 0.1674, 0.6679, 0.5747], ["Ga", 0.3331, 0.9999, 0.5749], ["Ga", 0.1664, 0.1669, 0.5749], ["Ga", 0.3332, 0.4997, 0.5749], ["Ga", 0.4998, 0.8341, 0.5753], ["Ga", 0.4992, 0.3335, 0.5754], ["Ga", 0.666, 0.6665, 0.5748], ["Ga", 0.8333, 0.9997, 0.5748], ["Ga", 0.6658, 0.1663, 0.5749], ["Ga", 0.8328, 0.5008, 0.5745], ["Ga", 0.0002, 0.8338, 0.5753], ["Ga", 0.0003, 0.3329, 0.5748], ["N", 0.0, 0.5, 0.5603], ["N", 0.1667, 0.8333, 0.5603], ["N", 0.0, 0.0, 0.5603], ["N", 0.1667, 0.3333, 0.5603], ["N", 0.3333, 0.6667, 0.5603], ["N", 0.3333, 0.1667, 0.5603], ["N", 0.5, 0.5, 0.5603], ["N", 0.6667, 0.8333, 0.5603], ["N", 0.5, 0.0, 0.5603], ["N", 0.6667, 0.3333, 0.5603], ["N", 0.8333, 0.6667, 0.5603], ["N", 0.8333, 0.1667, 0.5603], ["Ga", 0.0, 0.5, 0.5161], ["Ga", 0.1667, 0.8333, 0.5161], ["Ga", 0.0, 0.0, 0.5161], ["Ga", 0.1667, 0.3333, 0.5161], ["Ga", 0.3333, 0.6667, 0.5161], ["Ga", 0.3333, 0.1667, 0.5161], ["Ga", 0.5, 0.5, 0.5161], ["Ga", 0.6667, 0.8333, 0.5161], ["Ga", 0.5, 0.0, 0.5161], ["Ga", 0.6667, 0.3333, 0.5161], ["Ga", 0.8333, 0.6667, 0.5161], ["Ga", 0.8333, 0.1667, 0.5161], ["N", 0.1667, 0.6667, 0.5017], ["N", 0.3333, 1.0, 0.5017], ["N", 0.1667, 0.1667, 0.5017], ["N", 0.3333, 0.5, 0.5017], ["N", 0.5, 0.8333, 0.5017], ["N", 0.5, 0.3333, 0.5017], ["N", 0.6667, 0.6667, 0.5017], ["N", 0.8333, 1.0, 0.5017], ["N", 0.6667, 0.1667, 0.5017], ["N", 0.8333, 0.5, 0.5017], ["N", 0.0, 0.8333, 0.5017], ["N", 1.0, 0.3333, 0.5017], ["Ga", 0.1667, 0.6667, 0.4575], ["Ga", 0.3333, 1.0, 0.4575], ["Ga", 0.1667, 0.1667, 0.4575], ["Ga", 0.3333, 0.5, 0.4575], ["Ga", 0.5, 0.8333, 0.4575], ["Ga", 0.5, 0.3333, 0.4575], ["Ga", 0.6667, 0.6667, 0.4575], ["Ga", 0.8333, 1.0, 0.4575], ["Ga", 0.6667, 0.1667, 0.4575], ["Ga", 0.8333, 0.5, 0.4575], ["Ga", 0.0, 0.8333, 0.4575], ["Ga", 1.0, 0.3333, 0.4575], ["N", 0.0, 0.5, 0.443], ["N", 0.1667, 0.8333, 0.443], ["N", 0.0, 0.0, 0.443], ["N", 0.1667, 0.3333, 0.443], ["N", 0.3333, 0.6667, 0.443], ["N", 0.3333, 0.1667, 0.443], ["N", 0.5, 0.5, 0.443], ["N", 0.6667, 0.8333, 0.443], ["N", 0.5, 0.0, 0.443], ["N", 0.6667, 0.3333, 0.443], ["N", 0.8333, 0.6667, 0.443], ["N", 0.8333, 0.1667, 0.443], ["Ga", 0.0, 0.5, 0.3989], ["Ga", 0.1667, 0.8333, 0.3989], ["Ga", 0.0, 0.0, 0.3989], ["Ga", 0.1667, 0.3333, 0.3989], ["Ga", 0.3333, 0.6667, 0.3989], ["Ga", 0.3333, 0.1667, 0.3989], ["Ga", 0.5, 0.5, 0.3989], ["Ga", 0.6667, 0.8333, 0.3989], ["Ga", 0.5, 0.0, 0.3989], ["Ga", 0.6667, 0.3333, 0.3989], ["Ga", 0.8333, 0.6667, 0.3989], ["Ga", 0.8333, 0.1667, 0.3989], ["N", 0.1667, 0.6667, 0.3844], ["N", 0.3333, 1.0, 0.3844], ["N", 0.1667, 0.1667, 0.3844], ["N", 0.3333, 0.5, 0.3844], ["N", 0.5, 0.8333, 0.3844], ["N", 0.5, 0.3333, 0.3844], ["N", 0.6667, 0.6667, 0.3844], ["N", 0.8333, 1.0, 0.3844], ["N", 0.6667, 0.1667, 0.3844], ["N", 0.8333, 0.5, 0.3844], ["N", 0.0, 0.8333, 0.3844], ["N", 1.0, 0.3333, 0.3844], ["H", 0.3333, 1.0, 0.3614], ["H", 0.1667, 0.1667, 0.3614], ["H", 0.3333, 0.5, 0.3614], ["H", 0.5, 0.8333, 0.3614], ["H", 0.6667, 0.6667, 0.3614], ["H", 0.6667, 0.1667, 0.3614], ["H", 0.8333, 0.5, 0.3614], ["H", 0.0, 0.8333, 0.3614], ["H", 1.0, 0.3333, 0.3614], ["Ga", 0.0065, 0.5043, 0.9979], ["Ga", 0.1699, 0.8333, 0.0006], ["Ga", 0.0008, 0.9993, 0.9989], ["Ga", 0.1718, 0.3347, 0.9975], ["Ga", 0.3361, 0.6666, 0.9998], ["Ga", 0.3331, 0.1625, 0.0022], ["Ga", 0.4997, 0.4934, 0.9989], ["Ga", 0.6662, 0.8311, 0.0003], ["Ga", 0.5012, 0.9992, 0.0032], ["Ga", 0.6728, 0.3324, 0.0005], ["Ga", 0.8405, 0.6708, 0.9995], ["Ga", 0.8316, 0.1619, 0.9989], ["N", 0.1696, 0.6664, 0.0145], ["N", 0.3337, 0.9979, 0.016], ["N", 0.1665, 0.1673, 0.0138], ["N", 0.337, 0.4986, 0.0138], ["N", 0.5014, 0.8312, 0.0152], ["N", 0.5034, 0.33, 0.0145], ["N", 0.6667, 0.6629, 0.0133], ["N", 0.8338, 0.9986, 0.0143], ["N", 0.67, 0.1668, 0.0153], ["N", 0.8396, 0.5026, 0.0141], ["N", 0.0045, 0.8359, 0.0147], ["N", 0.0023, 0.3326, 0.0118], ["Ga", 0.1667, 0.6664, 0.0583], ["Ga", 0.3328, 0.9994, 0.0594], ["Ga", 0.1658, 0.167, 0.0581], ["Ga", 0.3339, 0.4996, 0.058], ["Ga", 0.5001, 0.8324, 0.0589], ["Ga", 0.501, 0.3334, 0.0585], ["Ga", 0.6666, 0.6659, 0.0579], ["Ga", 0.8336, 0.0002, 0.0582], ["Ga", 0.6678, 0.1673, 0.0589], ["Ga", 0.835, 0.501, 0.0581], ["Ga", 0.0006, 0.8339, 0.0584], ["Ga", 0.0006, 0.3335, 0.0572], ["N", 0.0, 0.5, 0.0731], ["N", 0.1667, 0.8333, 0.0731], ["N", 0.0, 0.0, 0.0731], ["N", 0.1667, 0.3333, 0.0731], ["N", 0.3333, 0.6667, 0.0731], ["N", 0.3333, 0.1667, 0.0731], ["N", 0.5, 0.5, 0.0731], ["N", 0.6667, 0.8333, 0.0731], ["N", 0.5, 0.0, 0.0731], ["N", 0.6667, 0.3333, 0.0731], ["N", 0.8333, 0.6667, 0.0731], ["N", 0.8333, 0.1667, 0.0731], ["Ga", 0.0, 0.5, 0.1173], ["Ga", 0.1667, 0.8333, 0.1173], ["Ga", 0.0, 0.0, 0.1173], ["Ga", 0.1667, 0.3333, 0.1173], ["Ga", 0.3333, 0.6667, 0.1173], ["Ga", 0.3333, 0.1667, 0.1173], ["Ga", 0.5, 0.5, 0.1173], ["Ga", 0.6667, 0.8333, 0.1173], ["Ga", 0.5, 0.0, 0.1173], ["Ga", 0.6667, 0.3333, 0.1173], ["Ga", 0.8333, 0.6667, 0.1173], ["Ga", 0.8333, 0.1667, 0.1173], ["N", 0.1667, 0.6667, 0.1317], ["N", 0.3333, 1.0, 0.1317], ["N", 0.1667, 0.1667, 0.1317], ["N", 0.3333, 0.5, 0.1317], ["N", 0.5, 0.8333, 0.1317], ["N", 0.5, 0.3333, 0.1317], ["N", 0.6667, 0.6667, 0.1317], ["N", 0.8333, 1.0, 0.1317], ["N", 0.6667, 0.1667, 0.1317], ["N", 0.8333, 0.5, 0.1317], ["N", 0.0, 0.8333, 0.1317], ["N", 1.0, 0.3333, 0.1317], ["Ga", 0.1667, 0.6667, 0.1759], ["Ga", 0.3333, 1.0, 0.1759], ["Ga", 0.1667, 0.1667, 0.1759], ["Ga", 0.3333, 0.5, 0.1759], ["Ga", 0.5, 0.8333, 0.1759], ["Ga", 0.5, 0.3333, 0.1759], ["Ga", 0.6667, 0.6667, 0.1759], ["Ga", 0.8333, 1.0, 0.1759], ["Ga", 0.6667, 0.1667, 0.1759], ["Ga", 0.8333, 0.5, 0.1759], ["Ga", 0.0, 0.8333, 0.1759], ["Ga", 1.0, 0.3333, 0.1759], ["N", 0.0, 0.5, 0.1903], ["N", 0.1667, 0.8333, 0.1903], ["N", 0.0, 0.0, 0.1903], ["N", 0.1667, 0.3333, 0.1903], ["N", 0.3333, 0.6667, 0.1903], ["N", 0.3333, 0.1667, 0.1903], ["N", 0.5, 0.5, 0.1903], ["N", 0.6667, 0.8333, 0.1903], ["N", 0.5, 0.0, 0.1903], ["N", 0.6667, 0.3333, 0.1903], ["N", 0.8333, 0.6667, 0.1903], ["N", 0.8333, 0.1667, 0.1903], ["Ga", 0.0, 0.5, 0.2345], ["Ga", 0.1667, 0.8333, 0.2345], ["Ga", 0.0, 0.0, 0.2345], ["Ga", 0.1667, 0.3333, 0.2345], ["Ga", 0.3333, 0.6667, 0.2345], ["Ga", 0.3333, 0.1667, 0.2345], ["Ga", 0.5, 0.5, 0.2345], ["Ga", 0.6667, 0.8333, 0.2345], ["Ga", 0.5, 0.0, 0.2345], ["Ga", 0.6667, 0.3333, 0.2345], ["Ga", 0.8333, 0.6667, 0.2345], ["Ga", 0.8333, 0.1667, 0.2345], ["N", 0.1667, 0.6667, 0.249], ["N", 0.3333, 1.0, 0.249], ["N", 0.1667, 0.1667, 0.249], ["N", 0.3333, 0.5, 0.249], ["N", 0.5, 0.8333, 0.249], ["N", 0.5, 0.3333, 0.249], ["N", 0.6667, 0.6667, 0.249], ["N", 0.8333, 1.0, 0.249], ["N", 0.6667, 0.1667, 0.249], ["N", 0.8333, 0.5, 0.249], ["N", 0.0, 0.8333, 0.249], ["N", 1.0, 0.3333, 0.249], ["H", 0.3333, 1.0, 0.272], ["H", 0.1667, 0.1667, 0.272], ["H", 0.3333, 0.5, 0.272], ["H", 0.5, 0.8333, 0.272], ["H", 0.6667, 0.6667, 0.272], ["H", 0.6667, 0.1667, 0.272], ["H", 0.8333, 0.5, 0.272], ["H", 0.0, 0.8333, 0.272], ["H", 1.0, 0.3333, 0.272], ["O", 0.3396, 0.8223, 0.7278], ["O", 0.1466, 0.8115, 0.7792], ["Sc", 0.8025, 0.4944, 0.7655], ["O", 0.45, 0.2047, 0.9066], ["Zr", 0.8276, 0.851, 0.9324], ["O", 0.6695, 0.4994, 0.7255], ["N", 0.6494, 0.8317, 0.7863], ["Sc", 0.1491, 0.6537, 0.752], ["O", 0.9825, 0.4907, 0.6726], ["O", 0.8274, 0.8536, 0.7301], ["Zr", 0.6936, 0.5101, 0.9371], ["O", 0.9752, 0.168, 0.7272], ["O", 0.2639, 0.115, 0.8429], ["O", 0.8364, 0.1634, 0.6746], ["Zr", 0.1114, 0.1617, 0.8086], ["O", 0.6874, 0.0797, 0.8442], ["O", 0.7629, 0.2692, 0.8935], ["N", 0.9893, 0.498, 0.7832], ["O", 0.3805, 0.6784, 0.8946], ["Sc", 0.4502, 0.2993, 0.7606], ["Sc", 0.8346, 0.9982, 0.6985], ["O", 0.0323, 0.3519, 0.9074], ["N", 0.4924, 0.9739, 0.9029], ["O", 0.7064, 0.3513, 0.9589], ["Zr", 0.6439, 0.6696, 0.8093], ["O", 0.1639, 0.1472, 0.9027], ["Sc", 0.0194, 0.667, 0.816], ["O", 0.6663, 0.8387, 0.9582], ["O", 0.4658, 0.9848, 0.784], ["Zr", 0.9872, 0.3354, 0.6975], ["O", 0.8847, 0.554, 0.848], ["Zr", 0.4809, 0.8214, 0.7652], ["O", 0.0951, 0.8592, 0.8357], ["O", 0.3145, 0.4254, 0.8992], ["Sc", 0.6352, 0.1383, 0.8058], ["O", 0.0231, 0.5139, 0.9551], ["Sc", 0.6371, 0.9822, 0.9346], ["O", 0.9408, 0.811, 0.8976], ["O", 0.3432, 0.3357, 0.7246], ["Zr", 0.2374, 0.5228, 0.8185], ["N", 0.4844, 0.0005, 0.6772], ["O", 0.439, 0.6106, 0.8316], ["O", 0.3104, 0.1674, 0.7896], ["Sc", 0.9515, 0.4538, 0.8749], ["O", 0.9761, 0.9836, 0.9579], ["Sc", 0.7838, 0.6348, 0.8716], ["O", 0.4935, 0.6754, 0.7263], ["O", 0.8219, 0.6536, 0.7906], ["Zr", 0.4407, 0.3268, 0.8318], ["O", 0.5513, 0.2261, 0.8329], ["Zr", 0.0405, 0.7167, 0.9264], ["Zr", 0.8456, 0.5262, 0.6978], ["Sc", 0.3059, 0.7957, 0.8754], ["O", 0.5739, 0.4786, 0.8583], ["O", 0.7615, 0.1536, 0.7694], ["O", 0.3414, 0.6525, 0.6745], ["Zr", 0.4841, 0.8369, 0.6949], ["O", 0.6591, 0.6369, 0.9079], ["O", 0.1658, 0.8371, 0.675], ["Sc", 0.1603, 0.1579, 0.7048], ["O", 0.1211, 0.6189, 0.8998], ["O", 0.2075, 0.352, 0.9556], ["Zr", 0.9807, 0.3215, 0.7677], ["O", 0.5162, 0.4482, 0.7942], ["O", 0.8026, 0.1533, 0.957], ["O", 0.1918, 0.6672, 0.8357], ["O", 0.9629, 0.65, 0.7335], ["N", 0.8432, 0.3533, 0.7257], ["Sc", 0.0076, 0.8512, 0.7521], ["Sc", 0.8595, 0.3295, 0.9353], ["O", 0.063, 0.3937, 0.8482], ["Zr", 0.122, 0.2818, 0.877], ["O", 0.0013, 0.0286, 0.6752], ["O", 0.3308, 0.6562, 0.9589], ["O", 0.1582, 0.0018, 0.7268], ["O", 0.9325, 0.1553, 0.7993], ["O", 0.1664, 0.3397, 0.677], ["Sc", 0.7837, 0.9734, 0.8576], ["O", 0.4989, 0.4488, 0.9569], ["Sc", 0.5041, 0.6152, 0.8765], ["O", 0.4965, 0.5076, 0.6773], ["Sc", 0.3028, 0.9751, 0.7014], ["N", 0.7201, 0.7646, 0.8496], ["O", 0.3926, 0.9558, 0.8446], ["Sc", 0.6669, 0.6754, 0.7077], ["N", 0.8479, 0.6816, 0.9564], ["Zr", 0.3615, 0.0103, 0.9322], ["O", 0.3185, 0.1428, 0.9606], ["O", 0.8101, 0.6653, 0.6753], ["Sc", 0.3268, 0.5032, 0.7064], ["Sc", 0.8257, 0.993, 0.7681], ["O", 0.004, 0.9846, 0.7818], ["O", 0.6358, 0.2919, 0.7711], ["Zr", 0.1202, 0.9754, 0.8745], ["Zr", 0.2272, 0.5356, 0.9262], ["O", 0.6661, 0.833, 0.6759], ["O", 0.7697, 0.9599, 0.9026], ["N", 0.2067, 0.8888, 0.9005], ["O", 0.3175, 0.1646, 0.6754], ["Zr", 0.285, 0.975, 0.8117], ["O", 0.3053, 0.6559, 0.7791], ["O", 0.6722, 0.358, 0.6743], ["O", 0.1808, 0.8376, 0.9588], ["O", 0.1386, 0.4708, 0.7291], ["Zr", 0.6546, 0.1745, 0.7336], ["Zr", 0.5724, 0.1399, 0.8755], ["O", 0.4754, 0.1818, 0.7252], ["O", 0.004, 0.0885, 0.8529], ["O", 0.1671, 0.354, 0.7862], ["O", 0.4966, 0.9979, 0.9621], ["Zr", 0.3266, 0.2875, 0.9315], ["Sc", 0.4949, 0.3312, 0.6942], ["O", 0.2558, 0.3382, 0.8388], ["O", 0.6413, 0.9719, 0.7284], ["O", 0.8487, 0.5298, 0.9077]]}, "definitions": "The barrier for holes is the channel's valence edge less the insulator's, and that for electrons is the insulator's conduction edge less the channel's. By our own rule, the glass's valence edge passes over one filled level for every 20 anions, which in oxides usually puts it 0.2 to 0.7 eV under the highest, and with nitrogen can put it further. Its conduction edge passes over up to as many empty levels that are spread over fewer than ten atoms.", "run_times": ["r²SCAN and HSE06 on the channel's crystal (4 atoms): 11 s on 16 vCPUs (Intel Xeon).", "melt, quench and vibrations of the glass with PET-MAD, 6 runs (101 atoms): 1,483 to 1,825 s each on 4 vCPUs (AMD EPYC, Intel Xeon).", "r²SCAN relaxation of the glass in the DFT code, 6 runs (101 atoms): 149 to 513 s each on 16 vCPUs (AMD EPYC, Intel Xeon).", "levels of the glass in the DFT code, once with HSE06 and twice with dielectric-dependent PBE0, 6 runs (101 atoms): 210 to 530 s each on 16 vCPUs (AMD EPYC, Intel Xeon).", "melt and quench of the insulator on the channel with PET-MAD, 10 runs (283 atoms): 1,057 to 1,893 s each on 16 vCPUs (AMD EPYC, Intel Xeon).", "r²SCAN relaxation of the stack in the DFT code, 10 runs (373 atoms): 391 to 630 s each on 16 vCPUs (AMD EPYC, Intel Xeon)."]}